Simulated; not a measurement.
{"material": "amorphous Al₇₀Hf₂₂Si₈ oxynitride with 34% N", "nominal_atomic_percent": {"Al": 29.04, "Hf": 9.13, "N": 19.89, "O": 38.62, "Si": 3.32}, "how_its_cells_were_made": "The learned potential PET-MAD-S 1.6 cooled 6 melts of about 100 atoms (starting temperature 3900 to 4400 K) at 85 to 98 K/ps, with its pressure corrected to DFT's, to 45% of their starting temperature, and then to 300 K in a few ps. VASP, in r²SCAN+rVV10 without spin, then relaxed each glass's atoms and volume at 0 K. Springs kept the hot anions from pairing. So fast a quench leaves more disorder than a real glass has, and the composition may really crystallise or unmix.", "cell": "Number 6 of 6. One cell's values scatter about the glass's.", "atoms_in_the_cell": {"Al": 28, "Hf": 9, "N": 20, "O": 38, "Si": 4}, "structure": {"method": "A learned potential's quench, last relaxed in r²SCAN+rVV10 by our DFT code.", "cubic_cell_side_angstrom": 10.476, "positions_angstrom": {"Al": [[2.26, 9.05, 0.64], [0.95, 0.98, 9.24], [1.09, 3.7, 10.4], [0.97, 6.98, 5.75], [7.1, 8.0, 0.97], [5.94, 0.77, 0.58], [1.9, 1.48, 3.9], [5.16, 6.79, 4.44], [3.06, 1.05, 1.22], [10.06, 8.03, 1.65], [8.79, 1.6, 9.64], [9.83, 5.14, 1.64], [5.66, 6.62, 8.75], [8.78, 3.22, 6.87], [8.89, 4.91, 9.54], [8.08, 2.89, 1.72], [2.53, 7.42, 8.9], [7.37, 2.76, 4.24], [9.8, 1.5, 4.58], [0.66, 9.13, 3.7], [6.73, 5.36, 1.32], [6.22, 0.16, 4.78], [1.19, 2.88, 6.66], [4.84, 9.15, 2.64], [3.78, 6.38, 1.55], [3.61, 10.43, 8.77], [5.96, 0.75, 7.87], [10.46, 5.71, 7.72]], "Hf": [[4.08, 2.2, 5.79], [3.39, 9.26, 5.94], [3.33, 5.57, 6.65], [9.71, 8.57, 9.3], [4.78, 3.54, 3.14], [8.25, 10.36, 2.21], [8.73, 6.69, 4.1], [7.98, 7.49, 7.03], [1.5, 4.38, 3.5]], "N": [[8.73, 8.85, 0.65], [3.09, 3.0, 4.04], [7.69, 1.43, 0.69], [2.42, 0.27, 10.11], [9.68, 6.61, 5.9], [8.95, 6.56, 8.61], [8.09, 3.44, 8.58], [6.14, 5.18, 7.52], [6.89, 6.71, 5.21], [8.94, 1.52, 6.18], [4.87, 4.84, 1.35], [4.65, 2.07, 1.24], [9.53, 8.37, 3.37], [6.27, 9.63, 1.58], [5.72, 1.94, 4.48], [1.63, 6.57, 7.46], [8.71, 1.98, 3.21], [8.33, 4.48, 0.78], [9.04, 9.17, 7.32], [5.0, 4.89, 4.91]], "O": [[3.93, 6.3, 8.54], [9.91, 0.12, 9.37], [0.04, 2.33, 9.99], [1.78, 1.58, 2.19], [6.89, 3.82, 2.83], [6.73, 10.39, 6.45], [4.66, 7.38, 2.82], [1.66, 8.5, 5.06], [4.27, 0.47, 7.13], [3.49, 9.87, 1.83], [3.23, 7.53, 0.29], [10.3, 6.57, 0.88], [6.36, 6.67, 10.43], [7.65, 3.98, 5.58], [1.12, 8.89, 1.97], [2.9, 0.62, 5.1], [1.16, 8.36, 9.7], [4.91, 9.48, 4.43], [5.52, 3.61, 9.62], [1.87, 5.58, 5.1], [4.04, 7.33, 5.72], [0.47, 0.3, 4.08], [2.86, 3.58, 6.79], [5.23, 0.35, 9.45], [1.41, 1.48, 7.64], [0.67, 3.99, 1.59], [5.74, 2.48, 7.33], [3.16, 8.9, 7.97], [0.23, 4.82, 9.35], [2.6, 5.59, 2.53], [7.36, 6.73, 2.28], [10.35, 4.03, 6.93], [7.61, 10.07, 3.99], [0.73, 2.64, 4.88], [2.85, 3.57, 10.25], [9.89, 5.19, 3.41], [6.31, 8.01, 7.99], [7.67, 0.79, 8.43]], "Si": [[6.4, 3.67, 8.28], [8.33, 0.17, 7.02], [6.44, 5.16, 5.83], [4.38, 3.53, 0.31]]}}, "density": {"method": "The volume that VASP's r²SCAN+rVV10 gave after the learned potential's quench.", "known_error": "It was 4% from the measured density (root mean square) in 45 oxide glasses and dense films.", "g_per_cm3": 4.86}, "thermal_conductivity": {"method": "Calculated by the harmonic theory of Allen and Feldman, in r²SCAN+rVV10 without spin, by our plane-wave PAW DFT code. That relaxed the cell's atoms again at its volume, to 0.003 eV/Å, and found its force constants by perturbation theory, at 500 eV and Γ. They were interpolated to 4×4×4 wavevectors, with the long-ranged forces of the Born charges. A mode's diffusivity sums its couplings to the others by the heat flux, and we gave that sum's delta function a Gaussian's standard deviation of 1.5 meV, which is four spacings of the lower half of the modes. The modes have Bose–Einstein statistics, and the structure is frozen at every temperature. Anharmonicity, the long free paths of sound waves, any electrons' heat and a film's interfaces are left out.", "known_error": "It usually reads low, and it failed its check on films. For about 55 bulk oxide glasses at room temperature, it gave a median 0.8 of the measured value, and 0.65 to 1.1 for eight in ten. About a quarter of those were measured as diffusivities, which we multiplied by our own heat capacities. For 19 oxide and nitride films the median was 0.8 too, but that range was 0.5 to 1.6, and it predicted the changes between one laboratory's films no better than assuming none. In–Zn and In–Ga–Zn oxides read 0.45 to 0.75, and no oxide of Hf or Zr could be checked. Other temperatures are nearly unchecked, and the cold values can be much lower still, as Si₃N₄'s was at 100 K.", "at_300_k_w_per_m_k": 1.01, "along_x_y_and_z_at_300_k_w_per_m_k": [1.02, 1.0, 0.995], "by_temperature_w_per_m_k": {"100 K": 0.385, "150 K": 0.601, "200 K": 0.774, "250 K": 0.906, "300 K": 1.01, "400 K": 1.14, "500 K": 1.21, "600 K": 1.26}}, "dielectric_response": {"method": "Perturbation theory in r²SCAN+rVV10 by our DFT code, on a shifted 2×2×2 mesh, with the ions' part from the harmonic modes at Γ. One soft mode can dominate that part in a cell.", "known_error": "These weren't themselves checked against measurements. In 356 oxide cells both constants were a median 2% above those of a method in VASP, whose static constant erred by about 25% against measured oxides. That one was 1.6 to 1.8 times too high for five of nine films with much La or Zr, and only 0.4 to 0.6 of the four highest measured constants, those of Nb₂O₅, SrTa₂O₆, LaLuO₃ and a bismuth borate.", "electronic_dielectric_constant": 3.74, "static_dielectric_constant": 13.2, "mean_born_charges_e": {"Al": 2.76, "Hf": 4.4, "N": -2.48, "O": -2.11, "Si": 3.16}}, "run_times": ["r²SCAN+rVV10 relaxation, perturbation theory with a field and Allen–Feldman sums in our DFT code (99 atoms): 411 s on 16 vCPUs (AMD EPYC)."]}